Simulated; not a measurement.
{"subject": "Diffusion of Si's own atoms, at charge 0, along the Σ13 (510)[001] symmetric tilt boundary of Si (diamond)", "series": ["Diffusion of the host's own atoms along grain boundaries of Si (diamond), in which the boundary changes"], "method": "Plane-wave PAW r²SCAN, at a cutoff of 300 eV, with no spin–orbit coupling, zero-point energy, tunnelling or entropy. The periodic cell has 232 sites and one defect, 10.9 Å from its images. Its size is fixed, as are the atoms at its second boundary, 15.7 Å away. The perfect crystal's cell has 216 sites, and meshes that are about as dense. A learned potential proposed the defect's forms and the hops between them, some of several atoms at once, within about 4.5 Å of the boundary. An optimiser of ours then relaxed on r²SCAN's forces the forms that might be lowest, and the forms and saddles of the lowest routes, aiming at 0.03 eV/Å, on 4 k-points and with a Gaussian smearing of 0.01 eV. Those runs had no spin. Hops in which atoms pass from site to site in a ring round the cell were left out. Each relaxed hop was traced from end to end, in steps that move no atom by more than about 0.7 Å, so a short one may have no points but its ends and its top. No frequencies were calculated. Each energy is a single point on 4 k-points, with a search for lower electronic states, extrapolated from a smearing of 0.01 eV. In the hybrids that search is the program's lighter one. The other methods are such single points on r²SCAN's deciding structures, on 4 k-points, scaled to their own volume of Si: HSE06 (300 eV, lengths × 0.999), DD-PBE0 (300 eV, lengths × 1.0024) and PBEsol (300 eV, lengths × 0.9978). Lengths, charges and moments are r²SCAN's. DD-PBE0 is a dielectric-dependent hybrid, whose share of exact exchange, 0.085, is one over r²SCAN's electronic permittivity of the host. Levels are means over the k-points, counted from the perfect crystal's valence edge. One with little share near the defect is the host's. A route is a chain of hops that carries the defect on without end, at least partly along the named direction, and its migration barrier is its highest point over that defect's lowest form. An activation energy adds the cost of forming that defect, with the host's atoms taken from or given to the perfect crystal.", "known_errors": "In random cases with a gap, a second search, twice as hard and on another potential, changed the easiest direction's value by 0.14 eV on average (10% of the mean value), and by over 0.1 eV in 2 of 12, and the other direction's by 0.05 eV on average (3% of the mean value), and by over 0.1 eV in 1 of 10. In tests, mostly of metals' grain boundaries, a new search in a cell of about twice the area changed the easiest direction's value by 0.15 eV on average (8% of the mean value), and by over 0.1 eV in 7 of 12, and the other direction's by 0.13 eV on average (6% of the mean value), and by over 0.1 eV in 3 of 11. One ordered boundary or interface at 0 K isn't a real one, which is more disordered and has many routes.", "lab_check": "Too few measurements could be compared to pass or fail our migration barriers in semiconductors. The mean error of r²SCAN was 1.39 eV for 5 activation energies of guests in polycrystalline Si, two of them of one guest (51% of their size, with 4 of ours too low). A dopant's measured one includes the cost of forming the defect that carries it, which a migration barrier doesn't. Counted instead from the dopant on its site, as we did only afterwards, As's two values are 30 and 33% too low.", "clean_boundary": {"method": "r²SCAN", "crystal": "diamond", "sigma": 13, "disorientation_deg": 22.62, "energy_J_m2": 0.705, "excess_volume_A": 0.25, "work_of_separation_J_m2": 2.79, "roomiest_hole_radius_A": 2.68, "roomiest_hole_radius_in_the_bulk_A": 2.36, "repeat_in_coincidence_cells": 1, "found_by": "A search of 2,244 trials on interatomic potentials, ranked by the learned PET-MAD, varied the grains' slide, the boundary's number of atoms and its repeat, at the crystal's composition. r²SCAN relaxed the lowest candidates, and this is the lowest of those that ended soundly, or the simplest that ties with it. Another form lies within 3% of its energy.", "parted_faces": "That work of separation is to the faces that its cut leaves. "}, "gap_of_the_perfect_crystal_eV": {"r²SCAN": 0.77, "HSE06": 1.13, "DD-PBE0": 0.99, "PBEsol": 0.47}, "doubts": ["Some of these results are doubtful; see the notes after them."], "in_the_perfect_crystal": [{"defect": "the Si vacancy", "searched": {"PET-MAD": {"starts": 5, "forms": 2, "paths": 6}, "r²SCAN": {"forms": 2, "paths": 1, "further_tops_looked_at": 1}}, "forms": [{"form": "A", "emptiest_Si_site_before_it_was_emptied": {"neighbours_A": {"Si": [2.36, 2.36, 2.36, 2.36]}, "next_atom_beyond_those_A": 3.85, "Voronoi_volume_A3": 20.2}, "nearest_atom_to_that_site_now_A": 2.09, "levels": {"r²SCAN": {"highest_filled": {"eV": -0.06, "share_near_the_defect": 0.19}, "lowest_empty": {"eV": 0.59, "share_near_the_defect": 0.39}}, "HSE06": {"highest_filled": {"eV": -0.03, "share_near_the_defect": 0.21}, "lowest_empty": {"eV": 0.92, "share_near_the_defect": 0.4}}}, "over_the_lowest_form_eV": {"r²SCAN": 0.0}}, {"form": "B", "emptiest_Si_site_before_it_was_emptied": {"neighbours_A": {"Si": [2.36, 2.36, 2.36, 2.36]}, "next_atom_beyond_those_A": 3.85, "Voronoi_volume_A3": 20.2}, "nearest_atom_to_that_site_now_A": 1.28, "host_atoms_well_off_their_sites": 1, "levels": {"r²SCAN": {"highest_filled": {"eV": 0.04, "share_near_the_defect": 0.17}, "lowest_empty": {"eV": 0.28, "share_near_the_defect": 0.28}, "cell_moment_muB": 2.0}}, "over_the_lowest_form_eV": {"r²SCAN": 0.29}}], "formation_energy_eV": {"r²SCAN": 4.06, "HSE06": 4.25, "DD-PBE0": 3.92, "PBEsol": 3.53}, "main_hops": [{"hop": 1, "between_forms": ["A", "B"], "atoms_that_move_A": [["Si", 1.05]], "Si_at_the_top": {"neighbours_A": {"Si": [2.65, 2.65, 2.66, 2.77, 2.77, 2.79]}, "next_atom_beyond_those_A": 3.99, "Voronoi_volume_A3": 20.3, "Bader_charge_e": 0.09, "moment_muB": 0.07}, "levels": {"r²SCAN": {"highest_filled": {"eV": 0.04, "share_near_the_defect": 0.28}, "lowest_empty": {"eV": 0.28, "share_near_the_defect": 0.44}, "cell_moment_muB": 2.0}, "HSE06": {"highest_filled": {"eV": 0.07, "share_near_the_defect": 0.3}, "lowest_empty": {"eV": 0.54, "share_near_the_defect": 0.48}, "cell_moment_muB": 2.0}}, "top": "Its higher end, as no barrier was found between the two.", "top_over_its_two_ends_eV": {"r²SCAN": [0.29, 0.0]}, "top_over_the_lowest_form_eV": {"r²SCAN": 0.29}}], "lowest_route_in_any_direction": {"hops_in_a_repeat": 4, "repeat_A": 3.85, "highest_hop": 1, "migration_barrier_eV": {"r²SCAN": 0.29, "HSE06": 0.38, "DD-PBE0": 0.33, "PBEsol": 0.17}}}, {"defect": "the Si interstitial", "searched": {"PET-MAD": {"starts": 64, "forms": 2, "paths": 94}, "r²SCAN": {"forms": 2, "paths": 22, "further_tops_looked_at": 22}}, "forms": [{"form": "A", "Si_atom_farthest_off_a_site": {"neighbours_A": {"Si": [2.37, 2.37, 2.37, 2.37, 2.38, 2.38]}, "next_atom_beyond_those_A": 3.45, "Voronoi_volume_A3": 16.1, "from_the_nearest_Si_site_A": 2.25, "Bader_charge_e": -0.2}, "host_atoms_well_off_their_sites": 1, "levels": {"r²SCAN": {"highest_filled": {"eV": 0.15, "share_near_the_defect": 0.43}, "lowest_empty": {"eV": 0.96, "share_near_the_defect": 0.06}}, "HSE06": {"highest_filled": {"eV": 0.28, "share_near_the_defect": 0.45}, "lowest_empty": {"eV": 1.33, "share_near_the_defect": 0.05}}}, "over_the_lowest_form_eV": {"r²SCAN": 0.0}}, {"form": "B", "Si_atom_farthest_off_a_site": {"neighbours_A": {"Si": [2.32, 2.39, 2.48, 2.48, 2.88, 2.89, 2.89]}, "next_atom_beyond_those_A": 3.36, "Voronoi_volume_A3": 18.3, "from_the_nearest_Si_site_A": 1.39, "Bader_charge_e": -0.12}, "host_atoms_well_off_their_sites": 2, "levels": {"r²SCAN": {"highest_filled": {"eV": -0.02, "share_near_the_defect": 0.33}, "lowest_empty": {"eV": 0.75, "share_near_the_defect": 0.32}}, "HSE06": {"highest_filled": {"eV": 0.05, "share_near_the_defect": 0.39}, "lowest_empty": {"eV": 1.13, "share_near_the_defect": 0.31}}}, "over_the_lowest_form_eV": {"r²SCAN": 0.06}}], "formation_energy_eV": {"r²SCAN": 4.13, "HSE06": 4.18, "DD-PBE0": 3.82, "PBEsol": 3.26}, "main_hops": [{"hop": 1, "between_forms": ["A", "A"], "atoms_that_move_A": [["Si", 2.23], ["Si", 2.23]], "Si_at_the_top": {"neighbours_A": {"Si": [2.24, 2.31, 2.47, 2.55, 2.58, 2.82]}, "next_atom_beyond_those_A": 2.99, "Voronoi_volume_A3": 16.8}, "levels": {"r²SCAN": {"highest_filled": {"share_near_the_defect": 0.57}, "lowest_empty": {"eV": 0.82, "share_near_the_defect": 0.36}}, "HSE06": {"highest_filled": {"eV": 0.42, "share_near_the_defect": 0.59}, "lowest_empty": {"eV": 1.19, "share_near_the_defect": 0.34}}}, "top_over_its_two_ends_eV": {"r²SCAN": [0.28, 0.28]}, "top_over_the_lowest_form_eV": {"r²SCAN": 0.28}}], "lowest_route_in_any_direction": {"hops_in_a_repeat": 1, "repeat_A": 3.85, "highest_hop": 1, "migration_barrier_eV": {"r²SCAN": 0.28, "HSE06": 0.32, "DD-PBE0": 0.3}}}], "at_the_boundary": [{"defect": "the Si vacancy", "searched": {"PET-MAD": {"starts": 49, "forms": 18, "paths": 76}, "r²SCAN": {"forms": 9, "paths": 10, "further_tops_looked_at": 14}}, "forms": [{"form": "A", "emptiest_Si_site_before_it_was_emptied": {"height_A": 0.94, "neighbours_A": {"Si": [2.31, 2.34, 2.36, 2.39]}, "next_atom_beyond_those_A": 3.5, "Voronoi_volume_A3": 20.3}, "nearest_atom_to_that_site_now_A": 1.94, "levels": {"r²SCAN": {"highest_filled": {"eV": -0.37, "share_near_the_defect": 0.03}, "lowest_empty": {"eV": 0.58, "share_near_the_defect": 0.3}}, "HSE06": {"highest_filled": {"eV": -0.37, "share_near_the_defect": 0.04}, "lowest_empty": {"eV": 0.94, "share_near_the_defect": 0.3}}}, "over_the_lowest_form_eV": {"r²SCAN": 0.0}}, {"form": "B", "emptiest_Si_site_before_it_was_emptied": {"height_A": 1.74, "neighbours_A": {"Si": [2.33, 2.36, 2.4, 2.46]}, "next_atom_beyond_those_A": 3.57, "Voronoi_volume_A3": 20.9}, "nearest_atom_to_that_site_now_A": 1.99, "levels": {"r²SCAN": {"highest_filled": {"eV": -0.37, "share_near_the_defect": 0.05}, "lowest_empty": {"eV": 0.73, "share_near_the_defect": 0.32}}}, "over_the_lowest_form_eV": {"r²SCAN": 0.44}}, {"form": "C", "emptiest_Si_site_before_it_was_emptied": {"height_A": 0.29, "neighbours_A": {"Si": [2.34, 2.34, 2.41, 2.48]}, "next_atom_beyond_those_A": 3.51, "Voronoi_volume_A3": 20.8}, "nearest_atom_to_that_site_now_A": 1.95, "host_atoms_well_off_their_sites": 1, "levels": {"r²SCAN": {"highest_filled": {"eV": 0.07, "share_near_the_defect": 0.4}, "lowest_empty": {"eV": 0.57, "share_near_the_defect": 0.33}}}, "over_the_lowest_form_eV": {"r²SCAN": 0.46}}, {"form": "D", "emptiest_Si_site_before_it_was_emptied": {"height_A": 3.49, "neighbours_A": {"Si": [2.31, 2.32, 2.33, 2.35]}, "next_atom_beyond_those_A": 3.54, "Voronoi_volume_A3": 19.3}, "nearest_atom_to_that_site_now_A": 1.97, "levels": {"r²SCAN": {"highest_filled": {"eV": -0.29, "share_near_the_defect": 0.17}, "lowest_empty": {"eV": 0.64, "share_near_the_defect": 0.32}}}, "over_the_lowest_form_eV": {"r²SCAN": 0.47}}, {"form": "E", "emptiest_Si_site_before_it_was_emptied": {"height_A": 0.22, "neighbours_A": {"Si": [2.33, 2.36, 2.39, 2.46]}, "next_atom_beyond_those_A": 3.54, "Voronoi_volume_A3": 20.5}, "nearest_atom_to_that_site_now_A": 1.96, "levels": {"r²SCAN": {"highest_filled": {"eV": -0.28, "share_near_the_defect": 0.31}, "lowest_empty": {"eV": 0.38, "share_near_the_defect": 0.39}}}, "over_the_lowest_form_eV": {"r²SCAN": 0.74}}, {"form": "F", "emptiest_Si_site_before_it_was_emptied": {"height_A": 2.75, "neighbours_A": {"Si": [2.35, 2.36, 2.39, 2.42]}, "next_atom_beyond_those_A": 3.65, "Voronoi_volume_A3": 20.8}, "nearest_atom_to_that_site_now_A": 2.07, "levels": {"r²SCAN": {"highest_filled": {"eV": -0.24, "share_near_the_defect": 0.24}, "lowest_empty": {"eV": 0.55, "share_near_the_defect": 0.41}}}, "over_the_lowest_form_eV": {"r²SCAN": 0.8}}, {"form": "G", "emptiest_Si_site_before_it_was_emptied": {"height_A": 1.99, "neighbours_A": {"Si": [2.33, 2.36, 2.38, 2.44]}, "next_atom_beyond_those_A": 3.49, "Voronoi_volume_A3": 21.1}, "nearest_atom_to_that_site_now_A": 1.91, "host_atoms_well_off_their_sites": 1, "levels": {"r²SCAN": {"highest_filled": {"eV": 0.08, "share_near_the_defect": 0.4}, "lowest_empty": {"eV": 0.33, "share_near_the_defect": 0.42}}}, "over_the_lowest_form_eV": {"r²SCAN": 0.85}}, {"form": "H", "emptiest_Si_site_before_it_was_emptied": {"height_A": 3.85, "neighbours_A": {"Si": [2.36, 2.36, 2.38, 2.39]}, "next_atom_beyond_those_A": 3.69, "Voronoi_volume_A3": 20.6}, "nearest_atom_to_that_site_now_A": 1.99, "levels": {"r²SCAN": {"highest_filled": {"eV": -0.21, "share_near_the_defect": 0.28}, "lowest_empty": {"eV": 0.45, "share_near_the_defect": 0.39}}}, "over_the_lowest_form_eV": {"r²SCAN": 1.31}}], "formation_energy_eV": {"r²SCAN": 2.55, "HSE06": 2.6, "DD-PBE0": 2.42, "PBEsol": 2.21}, "main_hops": [{"hop": 1, "between_forms": ["A", "D"], "atoms_that_move_A": [["Si", 2.02], ["Si", 1.68]], "Si_at_the_top": {"height_A": 2.87, "neighbours_A": {"Si": [2.55, 2.57, 2.62, 2.66, 2.79, 2.93]}, "next_atom_beyond_those_A": 3.36, "Voronoi_volume_A3": 19.4, "moment_muB": 0.08}, "levels": {"r²SCAN": {"highest_filled": {"eV": 0.0, "share_near_the_defect": 0.46}, "lowest_empty": {"eV": 0.19, "share_near_the_defect": 0.52}, "cell_moment_muB": 2.0}}, "top_over_its_two_ends_eV": {"r²SCAN": [1.02, 0.55]}, "top_over_the_lowest_form_eV": {"r²SCAN": 1.02}}, {"hop": 2, "between_forms": ["B", "D"], "atoms_that_move_A": [["Si", 1.71]], "Si_at_the_top": {"height_A": 2.63, "neighbours_A": {"Si": [2.56, 2.68, 2.7, 2.71, 2.73, 2.73]}, "next_atom_beyond_those_A": 3.8, "Voronoi_volume_A3": 20.1, "moment_muB": -0.0}, "levels": {"r²SCAN": {"highest_filled": {"eV": -0.09, "share_near_the_defect": 0.43}, "lowest_empty": {"eV": 0.22, "share_near_the_defect": 0.46}}, "HSE06": {"highest_filled": {"eV": -0.01, "share_near_the_defect": 0.45}, "lowest_empty": {"eV": 0.5, "share_near_the_defect": 0.49}}}, "top_over_its_two_ends_eV": {"r²SCAN": [0.68, 0.65]}, "top_over_the_lowest_form_eV": {"r²SCAN": 1.12}}, {"hop": 3, "between_forms": ["B", "A"], "atoms_that_move_A": [["Si", 1.86]], "Si_at_the_top": {"height_A": 1.46, "neighbours_A": {"Si": [2.55, 2.6, 2.61, 2.61, 2.89]}, "next_atom_beyond_those_A": 3.24, "Voronoi_volume_A3": 21.7}, "levels": {"r²SCAN": {"highest_filled": {"eV": -0.24, "share_near_the_defect": 0.37}, "lowest_empty": {"eV": 0.34, "share_near_the_defect": 0.46}}, "HSE06": {"highest_filled": {"eV": -0.15, "share_near_the_defect": 0.41}, "lowest_empty": {"eV": 0.63, "share_near_the_defect": 0.47}}}, "top_over_its_two_ends_eV": {"r²SCAN": [0.73, 1.17]}, "top_over_the_lowest_form_eV": {"r²SCAN": 1.17}}, {"hop": 4, "between_forms": ["F", "G"], "atoms_that_move_A": [["Si", 1.78]], "Si_at_the_top": {"height_A": 2.5, "neighbours_A": {"Si": [2.47, 2.49, 2.59, 2.87, 2.93]}, "next_atom_beyond_those_A": 3.62, "Voronoi_volume_A3": 22.2, "moment_muB": 0.0}, "levels": {"r²SCAN": {"highest_filled": {"eV": -0.25, "share_near_the_defect": 0.34}, "lowest_empty": {"eV": 0.19, "share_near_the_defect": 0.48}}}, "top_over_its_two_ends_eV": {"r²SCAN": [0.54, 0.49]}, "top_over_the_lowest_form_eV": {"r²SCAN": 1.34}}, {"hop": 5, "between_forms": ["A", "E"], "atoms_that_move_A": [["Si", 1.95]], "Si_at_the_top": {"height_A": 0.42, "neighbours_A": {"Si": [2.46, 2.54, 2.59, 2.73, 2.89]}, "next_atom_beyond_those_A": 3.36, "Voronoi_volume_A3": 21.2}, "levels": {"r²SCAN": {"highest_filled": {"eV": -0.09, "share_near_the_defect": 0.37}, "lowest_empty": {"eV": 0.1, "share_near_the_defect": 0.46}}}, "top_over_its_two_ends_eV": {"r²SCAN": [1.39, 0.65]}, "top_over_the_lowest_form_eV": {"r²SCAN": 1.39}}, {"hop": 6, "between_forms": ["C", "H"], "atoms_that_move_A": [["Si", 2.24], ["Si", 2.02], ["Si", 1.98]], "Si_at_the_top": {"height_A": 3.13, "neighbours_A": {"Si": [2.42, 2.47, 2.68, 2.85, 2.94]}, "next_atom_beyond_those_A": 3.36, "Voronoi_volume_A3": 21.3, "Bader_charge_e": -0.05, "moment_muB": 0.01}, "levels": {"r²SCAN": {"highest_filled": {"eV": -0.09, "share_near_the_defect": 0.42}, "lowest_empty": {"eV": 0.2, "share_near_the_defect": 0.54}}}, "top_over_its_two_ends_eV": {"r²SCAN": [1.08, 0.22]}, "top_over_the_lowest_form_eV": {"r²SCAN": 1.54}}, {"hop": 7, "between_forms": ["H", "F"], "atoms_that_move_A": [["Si", 2.06], ["Si", 1.97], ["Si", 1.79]], "Si_at_the_top": {"height_A": 2.81, "neighbours_A": {"Si": [2.37, 2.38, 2.39, 2.4]}, "next_atom_beyond_those_A": 3.48, "Voronoi_volume_A3": 20.5, "moment_muB": 0.0}, "levels": {"r²SCAN": {"highest_filled": {"eV": -0.05, "share_near_the_defect": 0.45}, "lowest_empty": {"eV": 0.12, "share_near_the_defect": 0.53}}, "HSE06": {"highest_filled": {"eV": 0.04, "share_near_the_defect": 0.48}, "lowest_empty": {"eV": 0.39, "share_near_the_defect": 0.56}}}, "top_over_its_two_ends_eV": {"r²SCAN": [0.38, 0.9]}, "top_over_the_lowest_form_eV": {"r²SCAN": 1.69}}], "lowest_route_along_[001]": {"hops_in_a_repeat": 3, "repeat_A": {"[001]": 5.44, "[1-50]": 0.0}, "highest_hop": 3, "migration_barrier_eV": {"r²SCAN": 1.17, "HSE06": 1.29, "DD-PBE0": 1.13, "PBEsol": 0.97}}, "lowest_route_along_[1-50]": {"hops_in_a_repeat": 12, "repeat_A": {"[001]": 0.0, "[1-50]": 13.88}, "highest_hop": 7, "migration_barrier_eV": {"r²SCAN": 1.69, "HSE06": 1.88, "DD-PBE0": 1.67, "PBEsol": 1.42}}}, {"defect": "the Si interstitial", "searched": {"PET-MAD": {"starts": 221, "forms": 65, "paths": 1448}, "r²SCAN": {"forms": 29, "paths": 66, "further_tops_looked_at": 274}}, "forms": [{"form": "A", "Si_atom_farthest_off_a_site": {"height_A": 0.19, "neighbours_A": {"Si": [2.26, 2.32, 2.57]}, "next_atom_beyond_those_A": 3.05, "Voronoi_volume_A3": 20.7, "from_the_nearest_Si_site_A": 1.6}, "host_atoms_well_off_their_sites": 2, "levels": {"r²SCAN": {"highest_filled": {"eV": -0.17, "share_near_the_defect": 0.45}, "lowest_empty": {"eV": 0.69, "share_near_the_defect": 0.36}}, "HSE06": {"highest_filled": {"eV": -0.16, "share_near_the_defect": 0.45}, "lowest_empty": {"eV": 1.06, "share_near_the_defect": 0.36}}}, "over_the_lowest_form_eV": {"r²SCAN": 0.0}}, {"form": "B", "Si_atom_farthest_off_a_site": {"height_A": 0.18, "neighbours_A": {"Si": [2.29, 2.3, 2.51]}, "next_atom_beyond_those_A": 2.94, "Voronoi_volume_A3": 21.3, "from_the_nearest_Si_site_A": 1.75}, "host_atoms_well_off_their_sites": 1, "levels": {"r²SCAN": {"highest_filled": {"eV": -0.1, "share_near_the_defect": 0.41}, "lowest_empty": {"eV": 0.7, "share_near_the_defect": 0.41}}, "HSE06": {"highest_filled": {"eV": -0.05, "share_near_the_defect": 0.43}, "lowest_empty": {"eV": 1.06, "share_near_the_defect": 0.41}}}, "over_the_lowest_form_eV": {"r²SCAN": 0.03}}, {"form": "C", "Si_atom_farthest_off_a_site": {"height_A": 0.33, "neighbours_A": {"Si": [2.27, 2.28]}, "next_atom_beyond_those_A": 2.82, "Voronoi_volume_A3": 20.6, "from_the_nearest_Si_site_A": 1.68}, "host_atoms_well_off_their_sites": 1, "levels": {"r²SCAN": {"highest_filled": {"eV": -0.02, "share_near_the_defect": 0.43}, "lowest_empty": {"eV": 0.73, "share_near_the_defect": 0.41}}}, "over_the_lowest_form_eV": {"r²SCAN": 0.06}}, {"form": "D", "Si_atom_farthest_off_a_site": {"height_A": 0.16, "neighbours_A": {"Si": [2.27, 2.27, 2.54, 2.65, 2.7]}, "next_atom_beyond_those_A": 3.08, "Voronoi_volume_A3": 18.4, "from_the_nearest_Si_site_A": 1.93}, "host_atoms_well_off_their_sites": 1, "levels": {"r²SCAN": {"highest_filled": {"eV": -0.02, "share_near_the_defect": 0.41}, "lowest_empty": {"eV": 0.93, "share_near_the_defect": 0.21}}}, "over_the_lowest_form_eV": {"r²SCAN": 0.12}}, {"form": "E", "Si_atom_farthest_off_a_site": {"height_A": 0.43, "neighbours_A": {"Si": [2.25, 2.27, 2.5]}, "next_atom_beyond_those_A": 2.83, "Voronoi_volume_A3": 20.6, "from_the_nearest_Si_site_A": 1.65}, "host_atoms_well_off_their_sites": 2, "levels": {"r²SCAN": {"highest_filled": {"eV": 0.1, "share_near_the_defect": 0.31}, "lowest_empty": {"eV": 0.69, "share_near_the_defect": 0.41}}}, "over_the_lowest_form_eV": {"r²SCAN": 0.14}}, {"form": "F", "Si_atom_farthest_off_a_site": {"height_A": 1.25, "neighbours_A": {"Si": [2.23, 2.29, 2.53]}, "next_atom_beyond_those_A": 2.93, "Voronoi_volume_A3": 20.6, "from_the_nearest_Si_site_A": 1.75}, "host_atoms_well_off_their_sites": 1, "levels": {"r²SCAN": {"highest_filled": {"eV": -0.2, "share_near_the_defect": 0.36}, "lowest_empty": {"eV": 0.8, "share_near_the_defect": 0.31}}}, "over_the_lowest_form_eV": {"r²SCAN": 0.14}}, {"form": "G", "Si_atom_farthest_off_a_site": {"height_A": 1.62, "neighbours_A": {"Si": [2.33, 2.36]}, "next_atom_beyond_those_A": 2.74, "Voronoi_volume_A3": 20.8, "from_the_nearest_Si_site_A": 1.75}, "host_atoms_well_off_their_sites": 2, "levels": {"r²SCAN": {"highest_filled": {"eV": -0.14, "share_near_the_defect": 0.47}, "lowest_empty": {"eV": 0.72, "share_near_the_defect": 0.46}}}, "over_the_lowest_form_eV": {"r²SCAN": 0.18}}, {"form": "H", "Si_atom_farthest_off_a_site": {"height_A": 1.94, "neighbours_A": {"Si": [2.34, 2.43, 2.48, 2.49]}, "next_atom_beyond_those_A": 2.86, "Voronoi_volume_A3": 19.4, "from_the_nearest_Si_site_A": 1.59}, "host_atoms_well_off_their_sites": 2, "levels": {"r²SCAN": {"highest_filled": {"eV": -0.1, "share_near_the_defect": 0.36}, "lowest_empty": {"eV": 0.87, "share_near_the_defect": 0.28}}}, "over_the_lowest_form_eV": {"r²SCAN": 0.2}}, {"form": "I", "Si_atom_farthest_off_a_site": {"height_A": 0.01, "neighbours_A": {"Si": [2.26, 2.36, 2.6, 2.78, 2.84]}, "next_atom_beyond_those_A": 3.17, "Voronoi_volume_A3": 19.7, "from_the_nearest_Si_site_A": 1.77}, "host_atoms_well_off_their_sites": 1, "levels": {"r²SCAN": {"highest_filled": {"eV": -0.02, "share_near_the_defect": 0.43}, "lowest_empty": {"eV": 0.68, "share_near_the_defect": 0.34}}}, "over_the_lowest_form_eV": {"r²SCAN": 0.24}}, {"form": "J", "Si_atom_farthest_off_a_site": {"height_A": 2.65, "neighbours_A": {"Si": [2.31, 2.41, 2.45, 2.45]}, "next_atom_beyond_those_A": 3.13, "Voronoi_volume_A3": 20.0, "from_the_nearest_Si_site_A": 1.46}, "host_atoms_well_off_their_sites": 2, "levels": {"r²SCAN": {"highest_filled": {"eV": 0.04, "share_near_the_defect": 0.34}, "lowest_empty": {"eV": 0.98, "share_near_the_defect": 0.11}}}, "over_the_lowest_form_eV": {"r²SCAN": 0.24}}, {"form": "K", "Si_atom_farthest_off_a_site": {"height_A": 1.65, "neighbours_A": {"Si": [2.44, 2.46, 2.53, 2.6, 2.61, 2.86]}, "next_atom_beyond_those_A": 3.14, "Voronoi_volume_A3": 18.6, "from_the_nearest_Si_site_A": 2.26}, "host_atoms_well_off_their_sites": 1, "levels": {"r²SCAN": {"highest_filled": {"eV": 0.22, "share_near_the_defect": 0.5}, "lowest_empty": {"eV": 0.92, "share_near_the_defect": 0.29}}}, "over_the_lowest_form_eV": {"r²SCAN": 0.36}}, {"form": "L", "Si_atom_farthest_off_a_site": {"height_A": 2.49, "neighbours_A": {"Si": [2.47, 2.48, 2.5, 2.52, 2.55]}, "next_atom_beyond_those_A": 2.84, "Voronoi_volume_A3": 18.6, "from_the_nearest_Si_site_A": 2.34}, "host_atoms_well_off_their_sites": 1, "levels": {"r²SCAN": {"highest_filled": {"eV": 0.28, "share_near_the_defect": 0.44}, "lowest_empty": {"eV": 0.94, "share_near_the_defect": 0.16}}}, "over_the_lowest_form_eV": {"r²SCAN": 0.51}}], "formation_energy_eV": {"r²SCAN": 2.48, "HSE06": 2.47, "DD-PBE0": 2.29, "PBEsol": 2.04}, "main_hops": [{"hop": 1, "between_forms": ["C", "A"], "atoms_that_move_A": [["Si", 0.81]], "Si_at_the_top": {"height_A": 0.17, "neighbours_A": {"Si": [2.26, 2.28]}, "next_atom_beyond_those_A": 2.95, "Voronoi_volume_A3": 20.9}, "levels": {"r²SCAN": {"highest_filled": {"eV": -0.08, "share_near_the_defect": 0.47}, "lowest_empty": {"eV": 0.69, "share_near_the_defect": 0.46}}}, "top_over_its_two_ends_eV": {"r²SCAN": [0.01, 0.07]}, "top_over_the_lowest_form_eV": {"r²SCAN": 0.07}}, {"hop": 2, "between_forms": ["G", "A"], "atoms_that_move_A": [["Si", 2.03]], "Si_at_the_top": {"height_A": 1.16, "neighbours_A": {"Si": [2.37, 2.4, 2.57, 2.67, 2.91]}, "next_atom_beyond_those_A": 3.15, "Voronoi_volume_A3": 19.7}, "levels": {"r²SCAN": {"highest_filled": {"eV": -0.17, "share_near_the_defect": 0.5}, "lowest_empty": {"eV": 0.89, "share_near_the_defect": 0.25}}}, "top_over_its_two_ends_eV": {"r²SCAN": [0.04, 0.23]}, "top_over_the_lowest_form_eV": {"r²SCAN": 0.23}}, {"hop": 3, "between_forms": ["K", "F"], "atoms_that_move_A": [["Si", 0.85]], "Si_at_the_top": {"height_A": 1.53, "neighbours_A": {"Si": [2.33, 2.44, 2.56, 2.61, 2.64, 2.82]}, "next_atom_beyond_those_A": 3.08, "Voronoi_volume_A3": 18.6, "Bader_charge_e": 0.01}, "levels": {"r²SCAN": {"highest_filled": {"eV": 0.2, "share_near_the_defect": 0.53}, "lowest_empty": {"eV": 0.85, "share_near_the_defect": 0.35}}}, "top_over_its_two_ends_eV": {"r²SCAN": [0.08, 0.3]}, "top_over_the_lowest_form_eV": {"r²SCAN": 0.44}}, {"hop": 4, "between_forms": ["L", "F"], "atoms_that_move_A": [["Si", 1.84], ["Si", 1.66]], "Si_at_the_top": {"height_A": 2.34, "neighbours_A": {"Si": [2.35, 2.4, 2.6, 2.66, 2.76, 2.78]}, "next_atom_beyond_those_A": 3.16, "Voronoi_volume_A3": 19.0, "Bader_charge_e": -0.05}, "levels": {"r²SCAN": {"highest_filled": {"eV": 0.2, "share_near_the_defect": 0.56}, "lowest_empty": {"eV": 0.86, "share_near_the_defect": 0.37}}}, "top_over_its_two_ends_eV": {"r²SCAN": [0.04, 0.4]}, "top_over_the_lowest_form_eV": {"r²SCAN": 0.54}}, {"hop": 5, "between_forms": ["C", "G"], "atoms_that_move_A": [["Si", 1.93], ["Si", 1.53], ["Si", 0.82]], "Si_at_the_top": {"height_A": 1.26, "neighbours_A": {"Si": [2.25, 2.32]}, "next_atom_beyond_those_A": 2.79, "Voronoi_volume_A3": 20.5}, "levels": {"r²SCAN": {"highest_filled": {"eV": 0.08, "share_near_the_defect": 0.58}, "lowest_empty": {"eV": 0.93, "share_near_the_defect": 0.32}}, "HSE06": {"highest_filled": {"eV": 0.12, "share_near_the_defect": 0.6}, "lowest_empty": {"eV": 1.3}}}, "top_over_its_two_ends_eV": {"r²SCAN": [0.54, 0.42]}, "top_over_the_lowest_form_eV": {"r²SCAN": 0.6}}, {"hop": 6, "between_forms": ["K", "J"], "atoms_that_move_A": [["Si", 2.05], ["Si", 2.04], ["Si", 1.27]], "Si_at_the_top": {"height_A": 1.76, "neighbours_A": {"Si": [2.29, 2.31, 2.34, 2.36]}, "next_atom_beyond_those_A": 3.3, "Voronoi_volume_A3": 20.7}, "levels": {"r²SCAN": {"highest_filled": {"eV": 0.05, "share_near_the_defect": 0.56}, "lowest_empty": {"eV": 0.81, "share_near_the_defect": 0.41}}, "HSE06": {"highest_filled": {"eV": 0.11, "share_near_the_defect": 0.58}, "lowest_empty": {"eV": 1.18, "share_near_the_defect": 0.41}}}, "top_over_its_two_ends_eV": {"r²SCAN": [0.42]}, "top_over_the_lowest_form_eV": {"r²SCAN": 0.66}}, {"hop": 7, "between_forms": ["J", "L"], "atoms_that_move_A": [["Si", 1.29], ["Si", 1.12]], "Si_at_the_top": {"height_A": 2.06, "neighbours_A": {"Si": [2.33, 2.34, 2.4, 2.45]}, "next_atom_beyond_those_A": 2.99, "Voronoi_volume_A3": 19.9}, "levels": {"r²SCAN": {"highest_filled": {"eV": 0.14, "share_near_the_defect": 0.51}, "lowest_empty": {"eV": 0.92, "share_near_the_defect": 0.26}}, "HSE06": {"highest_filled": {"eV": 0.23, "share_near_the_defect": 0.53}, "lowest_empty": {"eV": 1.28, "share_near_the_defect": 0.26}}}, "top_over_its_two_ends_eV": {"r²SCAN": [0.44, 0.17]}, "top_over_the_lowest_form_eV": {"r²SCAN": 0.68}}], "lowest_route_along_[001]": {"hops_in_a_repeat": 3, "repeat_A": {"[001]": 5.44, "[1-50]": 0.0}, "highest_hop": 5, "migration_barrier_eV": {"r²SCAN": 0.6, "HSE06": 0.59, "DD-PBE0": 0.53, "PBEsol": 0.41}}, "lowest_route_along_[1-50]": {"hops_in_a_repeat": 8, "repeat_A": {"[001]": 0.0, "[1-50]": 13.88}, "highest_hop": 7, "migration_barrier_eV": {"r²SCAN": 0.68, "HSE06": 0.76, "DD-PBE0": 0.64, "PBEsol": 0.49}}}], "result": {"in the perfect crystal": {"carried_in_r²SCAN_by": "the Si vacancy", "activation_energy_eV": {"r²SCAN": 4.35, "HSE06": 4.5, "DD-PBE0": 4.12, "PBEsol": 3.58}}, "along [001]": {"carried_in_r²SCAN_by": "the Si interstitial", "activation_energy_eV": {"r²SCAN": 3.08, "HSE06": 3.06, "DD-PBE0": 2.82, "PBEsol": 2.45}}, "along [1-50]": {"carried_in_r²SCAN_by": "the Si interstitial", "activation_energy_eV": {"r²SCAN": 3.16, "HSE06": 3.23, "DD-PBE0": 2.93, "PBEsol": 2.53}}, "easiest_direction_less_the_perfect_crystal_eV": {"r²SCAN": -1.27, "HSE06": -1.44, "DD-PBE0": -1.3}, "log10_rates": {"about": "The common logarithm of (kT/h) exp(−E/kT), per second, with that activation energy as E. The prefactor is assumed, and entropies and correlation are left out, so it may be off by a few powers of ten.", "at_400_C": {"easiest direction": {"r²SCAN": -9.9, "HSE06": -9.8, "DD-PBE0": -8.0, "PBEsol": -5.2, "spread": 4.7}, "perfect crystal": {"r²SCAN": -19.4, "HSE06": -20.5, "DD-PBE0": -17.7, "PBEsol": -13.7, "spread": 6.8}}, "at_1000_C": {"easiest direction": {"r²SCAN": 1.2, "HSE06": 1.3, "DD-PBE0": 2.3, "PBEsol": 3.7, "spread": 2.5}, "perfect crystal": {"r²SCAN": -3.8, "HSE06": -4.4, "DD-PBE0": -2.9, "PBEsol": -0.7, "spread": 3.7}}}}, "structures": {"of": "the Si interstitial, at the boundary, relaxed in r²SCAN", "cell_A": [[10.8885, 0.0, 0.0], [5.4442, 13.8801, 0.0], [0.0, 0.0, 31.4618]], "boundary_at_z_A": 15.73, "symbols": "Si Si Si Si Si Si Si Si Si Si Si Si Si Si Si Si Si Si Si Si Si Si Si Si Si Si Si Si Si Si Si Si Si Si Si Si Si Si Si Si Si Si Si Si Si Si Si Si Si Si Si Si Si Si Si Si Si Si Si Si Si Si Si Si Si Si Si Si Si Si Si Si Si Si Si Si Si Si Si Si Si Si Si Si Si Si Si Si Si Si Si Si Si Si Si Si Si Si Si Si Si Si Si Si Si Si Si Si Si Si Si Si Si Si Si Si Si Si Si Si Si Si Si Si Si Si Si Si Si Si Si Si Si Si Si Si Si Si Si Si Si Si Si Si Si Si Si Si Si Si Si Si Si Si Si Si Si Si Si Si Si Si Si Si Si Si Si Si Si Si Si Si Si Si Si Si Si Si Si Si Si Si Si Si Si Si Si Si Si Si Si Si Si Si Si Si Si Si Si Si Si Si Si Si Si Si Si Si Si Si Si Si Si Si Si Si Si Si Si Si Si Si Si Si Si Si Si Si Si Si Si Si Si", "lowest_form_A": [[5.05, 6.43, 0.22], [0.36, 10.15, 0.28], [4.03, 8.54, 0.52], [3.3, 4.96, 0.94], [0.46, 2.3, 1.01], [1.53, 6.3, 1.74], [2.56, 12.92, 1.99], [0.16, 5.98, 29.47], [1.19, 13.24, 29.72], [2.26, 9.24, 30.45], [4.87, 11.9, 30.52], [4.14, 1.6, 30.94], [2.37, 3.21, 31.18], [3.12, 13.37, 31.24], [10.49, 6.43, 0.22], [5.8, 10.15, 0.28], [9.47, 8.54, 0.52], [8.74, 4.96, 0.94], [5.91, 2.3, 1.01], [6.97, 6.3, 1.74], [8.01, 12.92, 1.99], [5.6, 5.98, 29.47], [6.64, 13.24, 29.72], [7.7, 9.24, 30.45], [10.32, 11.9, 30.52], [9.58, 1.6, 30.94], [7.81, 3.21, 31.18], [8.56, 13.37, 31.24], [0.86, 11.2, 2.31], [4.54, 3.7, 2.41], [2.95, 8.03, 2.61], [1.57, 1.04, 2.74], [4.43, 12.29, 3.31], [0.36, 5.31, 3.49], [1.78, 9.68, 3.83], [3.03, 2.58, 3.84], [4.36, 6.99, 4.29], [0.24, 0.07, 4.41], [3.15, 11.2, 4.96], [1.75, 4.23, 4.98], [0.33, 8.6, 5.35], [4.35, 1.61, 5.52], [1.69, 12.83, 5.94], [3.06, 5.92, 5.95], [0.33, 3.21, 6.56], [4.49, 10.16, 6.54], [1.67, 7.52, 6.98], [3.02, 0.52, 7.1], [4.41, 4.86, 7.55], [0.36, 11.79, 7.61], [3.07, 9.1, 8.07], [1.68, 2.12, 8.16], [0.29, 6.48, 8.6], [4.39, 13.34, 8.72], [1.76, 10.72, 9.15], [3.04, 3.78, 9.14], [0.32, 1.06, 9.76], [4.4, 8.07, 9.7], [1.62, 5.37, 10.16], [3.04, 12.28, 10.37], [4.44, 2.75, 10.73], [0.42, 9.68, 10.75], [2.95, 6.96, 11.21], [1.61, 13.87, 11.44], [0.16, 4.37, 11.72], [4.5, 11.18, 11.89], [3.04, 1.71, 12.26], [1.7, 8.57, 12.39], [4.31, 6.01, 12.83], [0.2, 12.84, 13.13], [1.57, 3.28, 13.16], [3.58, 9.65, 13.42], [5.28, 7.94, 13.74], [4.22, 0.72, 14.02], [3.17, 3.59, 15.92], [0.55, 2.0, 14.79], [1.29, 12.29, 15.21], [3.08, 10.69, 15.45], [2.32, 0.57, 15.54], [0.38, 7.52, 15.96], [5.44, 3.63, 16.38], [1.32, 5.36, 16.23], [2.17, 8.93, 16.68], [5.0, 11.58, 16.75], [3.94, 7.58, 17.47], [2.97, 0.98, 17.75], [4.78, 2.57, 18.29], [0.94, 10.19, 18.16], [2.55, 5.82, 18.31], [3.91, 12.83, 18.5], [1.07, 1.61, 19.05], [5.1, 8.56, 19.23], [3.71, 4.19, 19.6], [2.43, 11.3, 19.6], [1.11, 6.86, 20.02], [5.24, 13.82, 20.15], [2.32, 2.69, 20.74], [3.71, 9.64, 20.73], [5.14, 5.3, 21.13], [1.1, 12.21, 21.32], [3.77, 1.04, 21.7], [2.39, 7.96, 21.7], [5.12, 10.68, 22.31], [0.98, 3.73, 22.33], [3.78, 6.38, 22.76], [2.43, 13.37, 22.86], [1.04, 8.99, 23.32], [5.09, 2.1, 23.36], [2.37, 4.82, 23.87], [3.76, 11.76, 23.91], [5.14, 7.43, 24.37], [1.07, 0.53, 24.49], [3.69, 3.18, 24.9], [2.4, 10.11, 24.9], [5.1, 12.83, 25.51], [1.03, 5.85, 25.53], [3.8, 8.53, 25.94], [2.4, 1.62, 26.11], [0.97, 11.15, 26.48], [5.02, 4.24, 26.49], [2.48, 6.99, 27.06], [3.81, 0.03, 27.18], [5.12, 9.51, 27.62], [0.95, 2.72, 27.64], [2.36, 12.24, 27.98], [3.74, 5.33, 28.14], [1.15, 7.98, 28.72], [5.21, 1.08, 28.86], [3.62, 10.63, 29.05], [1.86, 4.25, 29.16], [6.3, 11.2, 2.31], [9.99, 3.7, 2.41], [8.4, 8.03, 2.61], [7.02, 1.04, 2.75], [9.87, 12.28, 3.32], [5.8, 5.31, 3.48], [7.23, 9.68, 3.83], [8.49, 2.58, 3.85], [9.8, 7.0, 4.28], [5.69, 0.07, 4.41], [8.59, 11.2, 4.98], [7.19, 4.23, 4.98], [5.78, 8.59, 5.36], [9.81, 1.61, 5.53], [7.13, 12.83, 5.94], [8.51, 5.92, 5.95], [5.75, 3.2, 6.54], [9.93, 10.15, 6.57], [7.12, 7.51, 7.0], [8.46, 0.51, 7.1], [9.85, 4.86, 7.55], [5.8, 11.79, 7.6], [8.52, 9.08, 8.12], [7.09, 2.11, 8.12], [5.74, 6.47, 8.6], [9.83, 13.35, 8.72], [7.2, 10.72, 9.15], [8.43, 3.77, 9.09], [5.77, 1.06, 9.76], [9.85, 8.04, 9.78], [7.07, 5.36, 10.18], [8.48, 12.28, 10.36], [9.8, 2.71, 10.65], [5.85, 9.67, 10.73], [8.39, 6.92, 11.3], [7.08, 13.88, 11.44], [5.75, 4.38, 11.86], [9.93, 11.19, 11.9], [8.49, 1.66, 12.25], [7.13, 8.58, 12.39], [9.72, 5.92, 12.96], [5.68, 12.82, 13.13], [7.22, 3.28, 13.34], [9.02, 9.64, 13.41], [10.72, 7.91, 13.72], [9.68, 0.66, 13.99], [8.62, 4.67, 14.7], [6.04, 1.98, 14.86], [6.76, 12.3, 15.22], [8.53, 10.68, 15.45], [7.78, 0.5, 15.53], [5.84, 7.45, 15.95], [10.48, 3.73, 16.01], [6.97, 5.4, 16.31], [7.6, 8.92, 16.68], [10.44, 11.57, 16.76], [9.39, 7.63, 17.5], [8.36, 0.94, 17.75], [10.05, 2.67, 18.05], [6.36, 10.18, 18.16], [8.01, 5.89, 18.39], [9.32, 12.82, 18.5], [6.58, 1.47, 19.24], [10.57, 8.58, 19.25], [9.14, 4.19, 19.59], [7.86, 11.28, 19.6], [6.55, 6.9, 20.05], [10.66, 13.73, 20.22], [7.82, 2.68, 20.8], [9.16, 9.64, 20.75], [10.58, 5.29, 21.12], [6.54, 12.27, 21.28], [9.26, 1.04, 21.73], [7.84, 7.97, 21.72], [10.57, 10.64, 22.35], [6.42, 3.73, 22.33], [9.22, 6.37, 22.75], [7.87, 13.37, 22.86], [6.48, 9.03, 23.31], [10.56, 2.09, 23.38], [7.82, 4.82, 23.87], [9.2, 11.76, 23.92], [10.58, 7.41, 24.38], [6.5, 0.54, 24.47], [9.14, 3.18, 24.9], [7.84, 10.12, 24.91], [10.55, 12.83, 25.51], [6.48, 5.87, 25.53], [9.25, 8.53, 25.93], [7.84, 1.63, 26.1], [6.42, 11.15, 26.49], [10.46, 4.23, 26.49], [7.92, 6.99, 27.06], [9.25, 0.03, 27.17], [10.56, 9.51, 27.62], [6.39, 2.72, 27.63], [7.81, 12.24, 27.98], [9.18, 5.33, 28.14], [6.59, 7.98, 28.72], [10.65, 1.08, 28.85], [9.07, 10.63, 29.05], [7.3, 4.25, 29.16], [2.7, 5.02, 14.22]], "top_of_the_easiest_route_A": [[5.05, 6.43, 0.22], [0.36, 10.15, 0.28], [4.03, 8.54, 0.52], [3.3, 4.96, 0.94], [0.46, 2.3, 1.01], [1.53, 6.3, 1.74], [2.56, 12.92, 1.99], [0.16, 5.98, 29.47], [1.19, 13.24, 29.72], [2.26, 9.24, 30.45], [4.87, 11.9, 30.52], [4.14, 1.6, 30.94], [2.37, 3.21, 31.18], [3.12, 13.37, 31.24], [10.49, 6.43, 0.22], [5.8, 10.15, 0.28], [9.47, 8.54, 0.52], [8.74, 4.96, 0.94], [5.91, 2.3, 1.01], [6.97, 6.3, 1.74], [8.01, 12.92, 1.99], [5.6, 5.98, 29.47], [6.64, 13.24, 29.72], [7.7, 9.24, 30.45], [10.32, 11.9, 30.52], [9.58, 1.6, 30.94], [7.81, 3.21, 31.18], [8.56, 13.37, 31.24], [0.87, 11.2, 2.31], [4.55, 3.7, 2.41], [2.96, 8.03, 2.61], [1.59, 1.04, 2.75], [4.44, 12.29, 3.32], [0.37, 5.31, 3.49], [1.8, 9.68, 3.83], [3.06, 2.58, 3.85], [4.39, 6.99, 4.3], [0.27, 0.07, 4.42], [3.17, 11.19, 4.98], [1.78, 4.24, 4.99], [0.36, 8.59, 5.36], [4.39, 1.61, 5.54], [1.72, 12.83, 5.95], [3.1, 5.91, 5.96], [0.37, 3.21, 6.57], [4.52, 10.15, 6.57], [1.71, 7.52, 7.0], [3.06, 0.51, 7.11], [4.47, 4.86, 7.55], [0.4, 11.8, 7.61], [3.12, 9.08, 8.12], [1.73, 2.12, 8.16], [0.35, 6.47, 8.61], [4.44, 13.35, 8.72], [1.8, 10.73, 9.15], [3.12, 3.76, 9.14], [0.38, 1.07, 9.77], [4.46, 8.03, 9.78], [1.73, 5.37, 10.14], [3.09, 12.29, 10.36], [4.52, 2.75, 10.76], [0.46, 9.68, 10.74], [3.0, 6.92, 11.31], [1.68, 13.88, 11.45], [0.41, 4.38, 11.78], [4.54, 11.19, 11.88], [3.13, 1.67, 12.27], [1.75, 8.6, 12.39], [4.33, 5.94, 12.98], [0.26, 12.84, 13.14], [1.82, 3.27, 13.29], [3.62, 9.68, 13.4], [5.31, 7.96, 13.7], [4.3, 0.7, 14.04], [4.76, 3.6, 16.12], [0.6, 2.0, 14.79], [1.31, 12.28, 15.22], [3.1, 10.68, 15.45], [2.33, 0.52, 15.53], [0.4, 7.48, 15.94], [6.91, 3.73, 16.99], [1.4, 5.37, 16.27], [2.17, 8.91, 16.67], [4.99, 11.6, 16.75], [3.93, 7.56, 17.47], [2.72, 0.8, 17.8], [4.35, 2.49, 18.08], [0.91, 10.18, 18.15], [2.48, 5.85, 18.35], [3.83, 12.83, 18.49], [0.91, 1.57, 19.1], [5.06, 8.58, 19.22], [3.61, 4.16, 19.56], [2.38, 11.3, 19.6], [1.06, 6.88, 20.04], [5.12, 13.8, 20.18], [2.23, 2.67, 20.73], [3.66, 9.65, 20.73], [5.07, 5.27, 21.08], [1.04, 12.26, 21.28], [3.7, 1.05, 21.69], [2.35, 7.96, 21.7], [5.08, 10.67, 22.31], [0.92, 3.73, 22.32], [3.74, 6.36, 22.73], [2.36, 13.37, 22.85], [1.0, 9.02, 23.31], [5.04, 2.1, 23.34], [2.33, 4.81, 23.86], [3.71, 11.77, 23.9], [5.1, 7.42, 24.36], [1.0, 0.54, 24.46], [3.65, 3.18, 24.9], [2.36, 10.12, 24.9], [5.07, 12.83, 25.5], [1.0, 5.86, 25.52], [3.77, 8.53, 25.92], [2.36, 1.63, 26.1], [0.94, 11.15, 26.48], [4.99, 4.23, 26.48], [2.46, 6.99, 27.05], [3.78, 0.04, 27.17], [5.1, 9.5, 27.61], [0.92, 2.73, 27.63], [2.35, 12.24, 27.97], [3.73, 5.34, 28.14], [1.14, 7.98, 28.71], [5.2, 1.08, 28.85], [3.62, 10.63, 29.05], [1.85, 4.25, 29.15], [6.31, 11.2, 2.31], [10.0, 3.7, 2.41], [8.41, 8.03, 2.61], [7.04, 1.05, 2.75], [9.88, 12.29, 3.32], [5.82, 5.31, 3.49], [7.24, 9.68, 3.84], [8.51, 2.58, 3.85], [9.83, 7.0, 4.3], [5.71, 0.07, 4.41], [8.62, 11.2, 4.98], [7.23, 4.23, 4.98], [5.8, 8.59, 5.37], [9.84, 1.62, 5.54], [7.17, 12.83, 5.95], [8.54, 5.91, 5.96], [5.82, 3.2, 6.55], [9.97, 10.16, 6.56], [7.16, 7.51, 7.0], [8.51, 0.51, 7.1], [9.9, 4.86, 7.56], [5.84, 11.79, 7.61], [8.57, 9.08, 8.1], [7.17, 2.12, 8.16], [5.79, 6.47, 8.62], [9.88, 13.36, 8.72], [7.25, 10.72, 9.15], [8.53, 3.77, 9.15], [5.83, 1.07, 9.77], [9.9, 8.05, 9.76], [7.13, 5.37, 10.19], [8.53, 12.28, 10.36], [9.94, 2.74, 10.74], [5.91, 9.67, 10.74], [8.47, 6.92, 11.28], [7.13, 13.87, 11.44], [5.8, 4.4, 11.89], [9.97, 11.19, 11.9], [8.54, 1.7, 12.28], [7.19, 8.57, 12.39], [9.92, 5.96, 12.84], [5.7, 12.83, 13.1], [7.3, 3.36, 13.37], [9.06, 9.65, 13.42], [10.78, 7.96, 13.72], [9.71, 0.66, 14.0], [8.86, 4.76, 14.56], [6.1, 2.06, 14.88], [6.75, 12.3, 15.19], [8.54, 10.71, 15.44], [7.8, 0.5, 15.52], [5.85, 7.54, 15.92], [10.56, 3.75, 16.02], [7.3, 5.72, 16.02], [7.6, 8.98, 16.68], [10.43, 11.58, 16.76], [9.38, 7.63, 17.47], [8.29, 0.95, 17.74], [9.96, 2.69, 18.03], [6.33, 10.2, 18.16], [7.95, 5.91, 18.4], [9.28, 12.76, 18.53], [6.38, 1.59, 19.01], [10.53, 8.59, 19.24], [9.08, 4.21, 19.58], [7.81, 11.26, 19.63], [6.48, 6.9, 20.04], [10.6, 13.8, 20.17], [7.68, 2.68, 20.68], [9.11, 9.62, 20.75], [10.53, 5.29, 21.11], [6.48, 12.27, 21.29], [9.12, 1.06, 21.69], [7.79, 7.95, 21.72], [10.52, 10.67, 22.32], [6.36, 3.73, 22.3], [9.18, 6.36, 22.75], [7.82, 13.37, 22.85], [6.44, 9.02, 23.31], [10.47, 2.1, 23.35], [7.77, 4.81, 23.85], [9.16, 11.77, 23.9], [10.55, 7.42, 24.36], [6.44, 0.54, 24.47], [9.09, 3.18, 24.9], [7.8, 10.12, 24.9], [10.51, 12.83, 25.51], [6.45, 5.86, 25.51], [9.22, 8.53, 25.93], [7.8, 1.62, 26.1], [6.39, 11.15, 26.48], [10.44, 4.23, 26.48], [7.9, 6.99, 27.05], [9.22, 0.04, 27.17], [10.54, 9.5, 27.61], [6.37, 2.72, 27.63], [7.79, 12.24, 27.97], [9.17, 5.34, 28.14], [6.58, 7.98, 28.71], [10.64, 1.08, 28.85], [9.06, 10.63, 29.05], [7.3, 4.25, 29.15], [3.13, 4.7, 14.69]]}, "notes_on_the_results": {"doubts": ["For the Si vacancy, in the perfect crystal: the final single point at its highest point in any direction is magnetic, which lowers it by 0.08 eV in r²SCAN, and it wasn't relaxed in that state."]}, "run_times": ["search for forms and paths on the learned potential PET-MAD, 6 runs (217 to 233 atoms): 4 to 8,100 s each on 16 vCPUs (AMD EPYC, AMD EPYC 9755, Intel Xeon, Intel Xeon Platinum 8488C).", "r²SCAN relaxations of forms, paths and saddles in the DFT code, 138 runs (215 to 233 atoms): 52 to 13,771 s each on 8 vCPUs (AMD EPYC, AMD EPYC 9755, Intel Xeon, Intel Xeon 6975P-C).", "search for forms and paths on the learned potential PET-MAD, 96 runs (215 to 233 atoms): 3 to 5,721 s each on 8 vCPUs (AMD EPYC, AMD EPYC 9755, Intel Xeon).", "r²SCAN single point, with a search for lower electronic states, in the DFT code, 40 runs (215 to 233 atoms): 214 to 6,095 s each on 8 vCPUs (AMD EPYC, AMD EPYC 9755, Intel Xeon).", "r²SCAN single point, with a search for lower electronic states, in the DFT code, in which at least one calculation stopped for want of memory: 1,240 s on 8 vCPUs (Intel Xeon).", "r²SCAN single point, with a search for lower electronic states, in the DFT code (231 atoms): 24 s on one H100.", "HSE06 stresses of the perfect crystal, for its lattice, in the DFT code (2 atoms): 7 s on 16 vCPUs (AMD EPYC).", "HSE06 single point, with a search for lower electronic states, in the DFT code, 14 runs (216 to 233 atoms): 23 to 159 s each on one H100.", "r²SCAN electronic permittivity of the perfect crystal (2 atoms): 3 s on 16 vCPUs (AMD EPYC).", "DD-PBE0 stresses of the perfect crystal, for its lattice, in the DFT code (2 atoms): 12 s on 16 vCPUs (AMD EPYC).", "DD-PBE0 single point, with a search for lower electronic states, in the DFT code, 12 runs (217 to 233 atoms): 25 to 168 s each on one H100.", "PBEsol stresses of the perfect crystal, for its lattice, in the DFT code (2 atoms): 3 s on 16 vCPUs (AMD EPYC).", "PBEsol single point, with a search for lower electronic states, in the DFT code, 16 runs (215 to 233 atoms): 145 to 709 s each on 8 vCPUs (AMD EPYC, AMD EPYC 9755, Intel Xeon).", "r²SCAN relaxations of forms, paths and saddles in the DFT code, 112 runs (233 atoms): 1 to 180 s each on one H100.", "force constants on the learned potential PET-MAD, from which DFT's optimiser starts, 33 runs (233 atoms): 49 to 189 s each on 8 vCPUs (AMD EPYC 9755).", "DD-PBE0 single point, with a search for lower electronic states, in the DFT code, 4 runs (215 to 232 atoms): 26 to 92 s each on one H200.", "r²SCAN band edges of the perfect crystal (2 atoms): 3 s on 16 vCPUs (AMD EPYC).", "HSE06 band edges of the perfect crystal (2 atoms): 5 s on 16 vCPUs (AMD EPYC).", "DD-PBE0 band edges of the perfect crystal (2 atoms): 5 s on 16 vCPUs (AMD EPYC).", "PBEsol band edges of the perfect crystal (2 atoms): 3 s on 16 vCPUs (AMD EPYC).", "HSE06 single point, with a search for lower electronic states, in the DFT code, 2 runs (215 atoms): 22 to 56 s each on one H200."]}